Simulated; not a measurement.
{"formula": "Sb", "space_group": "Pmma", "property": "orbital make-up of the electronic states", "method": {"name": "r²SCAN+rVV10, with Löwdin's projections of the states", "program": "our DFT code", "known_error": "In our tests on 61 crystals, our DFT code and VASP agreed within 0.05 eV on a centre and 1 point on a share nine times in ten, but another choice of orbitals often changes a share by 10 to 60% of itself, and typically moves a centre by 0.1 eV, or by 0.3 for an early metal's d and 0.7 for a metal's p."}, "notes": ["Our DFT code projects the states on free atoms' orbitals, made orthogonal by Löwdin's method, and our own script averages over energy, so counts and shares are approximate.", "A shell's centre is the mean energy of the middle 80% of its filled states, over all its element's atoms, and its marks are the means around their 10% and 90% points. Its count includes its share of the bonds, so a formally empty shell has one too.", "Energies are from the Fermi level, and states are counted down to −17 eV. A shell may have gaps between its marks, so its centre is a mean and needn't be a level. Weight in a distant band can pull a mark far out, and the centre too.", "Densities of states are of both spins, and are converged to about 5%, except beside narrow peaks and in dips. Those at the Fermi level are averaged over about 0.1 eV, so beside a steep edge they take in its tail.", "The rest of the states lies in shells that aren't named, such as most elements' outer s, or in no orbital, as between the atoms.", "These states are calculated without spin–orbit coupling, which would split Sb 5p."], "caution": "The crystal's structure or ground state is in some doubt; see the notes after the results.", "structure": {"cell": {"a": 4.326, "b": 9.251, "c": 4.473}, "sites": [["Sb", "2e", 0.25, 0, 0.2196], ["Sb", "4k", 0.25, 0.3302, 0.2781]], "relaxed_in": "r²SCAN+rVV10", "starting_structure": "a calculated one from the Alexandria database"}, "values": {"filled_shells": {"Sb 5s": {"electrons_per_atom": 1.8, "centre_eV": -9.31, "lower_mark_eV": -11.9, "upper_mark_eV": -3.9}, "Sb 5p": {"electrons_per_atom": 3.2, "centre_eV": -3.31, "lower_mark_eV": -8.2, "upper_mark_eV": -0.9}}, "states_at_the_fermi_level_per_eV_per_atom": 0.33, "mean_states_per_eV_per_atom_in_ranges_from_the_fermi_level": {"−1.5 to 0 eV": 0.45, "−0.3 to 0 eV": 0.36, "0 to 0.3 eV": 0.34, "0 to 1.5 eV": 0.47}, "shares_at_the_fermi_level_percent": {"Sb 5p": 84, "Sb 5s": 13, "the rest": 3}, "states_at_the_fermi_level_per_eV_per_atom_of_its_element": {"Sb 5s": 0.042, "Sb 5p": 0.28}}, "ground_state": {"method": "r²SCAN+rVV10", "program": "our DFT code", "energy_above_hull_meV_per_atom": 39, "magnetic_order": "none"}, "notes_on_the_results": {"notes": ["Within 1.5 eV of the Fermi level the density of states, per eV and atom and averaged over about 0.1 eV, is highest (0.58) at the lower end of that range. Within 1.5 eV of the Fermi level it is lowest (0.33) at the Fermi level.", "The remaining notes are on the crystal's structure and ground state.", "The crystal's relaxation began in space group Pmmn with 12 atoms in the primitive cell, and ended within 0.03 Å of the higher symmetry of space group Pmma.", "Another structure of this formula, a measured one (COD 9009655) in space group R-3m, whose strongest bonds, judged by their lengths, form layers, lies 38 meV per atom below the crystal."]}, "run_times": {"this_property": ["Our DFT code, r²SCAN+rVV10 single point with density of states (6 atoms, 256 k-points, 1,575-point k-mesh for the density of states): 18 s on 16 vCPUs (AMD EPYC)."]}}